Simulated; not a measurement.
{"formula": "Y8SeS3", "space_group": "R-3m", "property": "orbital make-up of the electronic states", "method": {"name": "r²SCAN+rVV10, with Löwdin's projections of the states", "program": "our DFT code", "known_error": "In our tests on 61 crystals, our DFT code and VASP agreed within 0.05 eV on a centre and 1 point on a share nine times in ten, but another choice of orbitals often changes a share by 10 to 60% of itself, and typically moves a centre by 0.1 eV, or by 0.3 for an early metal's d and 0.7 for a metal's p."}, "notes": ["Our DFT code projects the states on free atoms' orbitals, made orthogonal by Löwdin's method, and our own script averages over energy, so counts and shares are approximate.", "A shell's centre is the mean energy of the middle 80% of its filled states, over all its element's atoms, and its marks are the means around their 10% and 90% points. Its count includes its share of the bonds, so a formally empty shell has one too.", "Energies are from the Fermi level, and states are counted down to −17 eV. A shell may have gaps between its marks, so its centre is a mean and needn't be a level. Weight in a distant band can pull a mark far out, and the centre too.", "Densities of states are of both spins, and are converged to about 5%, except beside narrow peaks and in dips. Those at the Fermi level are averaged over about 0.1 eV, so beside a steep edge they take in its tail.", "The rest of the states lies in shells that aren't named, such as most elements' outer s, or in no orbital, as between the atoms. Most metals' empty p shells aren't projected on, so their neighbours' counts and shares take in part of that weight.", "The d shell of Y is wide enough to take in part of the neighbours' states, so its weight in the filled states and at the Fermi level can be too high.", "These states are calculated without spin–orbit coupling, which would split Se 4p."], "caution": "The crystal's structure or ground state is in some doubt; see the notes after the results.", "values": {"filled_shells": {"Y 4d": {"electrons_per_atom": 2.1, "centre_eV": -2.34, "lower_mark_eV": null, "upper_mark_eV": -0.5}, "Se 4p": {"electrons_per_atom": 4.5, "centre_eV": -5.18, "lower_mark_eV": -6.2, "upper_mark_eV": -4.1}, "S 3p": {"electrons_per_atom": 4.6, "centre_eV": -5.47, "lower_mark_eV": -6.3, "upper_mark_eV": -4.5}}, "states_at_the_fermi_level_per_eV_per_atom": 0.56, "mean_states_per_eV_per_atom_in_ranges_from_the_fermi_level": {"−1.5 to 0 eV": 0.59, "−0.3 to 0 eV": 0.29, "0 to 0.3 eV": 1.25, "0 to 1.5 eV": 0.89}, "shares_at_the_fermi_level_percent": {"Y 4d": 86, "S 3p": 2, "Se 4p": 1, "the rest": 11}, "states_at_the_fermi_level_per_eV_per_atom_of_its_element": {"Y 4d": 0.72, "Se 4p": 0.061, "S 3p": 0.056}}, "structure": {"cell": {"a": 7.614, "c": 18.85}, "sites": [["Y", "6c", 0, 0, 0.2474], ["Y", "18h", 0.1621, 0.8379, 0.579], ["Se", "3a", 0, 0, 0], ["S", "9e", 0.5, 0, 0]], "relaxed_in": "r²SCAN+rVV10", "starting_structure": "a calculated one from the Alexandria database"}, "ground_state": {"method": "r²SCAN+rVV10", "program": "our DFT code", "energy_above_hull_meV_per_atom": 51, "magnetic_order": "antiferromagnetic"}, "notes_on_the_results": {"notes": ["Part of Y 4d lies far down, among the s bands, which pull its lower mark down to −7.9 eV, so that isn't given as a value.", "Within 1.5 eV of the Fermi level the density of states, per eV and atom and averaged over about 0.1 eV, is highest (1.43) at +0.25 eV. It stays above half of that from +0.03 to +0.47 eV. Within 1.5 eV of the Fermi level it is lowest (0.24) at −0.20 eV.", "The remaining notes are on the crystal's structure and ground state.", "Only some starts reach its moments, and DFT often gives such a metal moments that the real one lacks, so this one's may not be real."]}, "run_times": {"this_property": ["Our DFT code, r²SCAN+rVV10 single point with density of states, 2 runs (12 atoms, 6×6×6 k-mesh, 11×11×11 k-mesh for the density of states, spin-polarised): 2.4 to 3.4 min each on 16 vCPUs (AMD EPYC)."]}}